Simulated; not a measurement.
{"property": "capture of carriers at a defect's level", "host": "β-Ga₂O₃", "formula": "Ga2O3", "space_group": "C2/m", "defect": "N on a site of O next to Si on a site of Ga", "symbol": "N_O–Si_Ga", "level": "(+1/0)", "lies_on": "site 1 of Ga's 2 kinds (4 O at a mean 1.84 Å in the crystal) and site 2 of O's 3 kinds (4 Ga at a mean 2.01 Å in the crystal)", "method": "Every value is calculated by DFT, and not measured, in our plane-wave PAW DFT code. Each is under its method's name: the screened hybrid HSE06; DD-r²SCAN, which is r²SCAN with a share of 1/ε∞ = 0.265 of unscreened exact exchange; the middle-range hybrid HISS; or plain r²SCAN, whose gap is too narrow. The cell has 170 sites, on r²SCAN's lattice, with one mean-value k-point and smooth cutoffs centred on 510 eV (HSE06 and HISS) and 540 eV (DD-r²SCAN and r²SCAN). Each charge's start came from a search of many sites, shapes and spins in r²SCAN and HSE06, on an earlier build. HSE06 relaxed those starts. To find two states that a downhill path joins, one charge's structure is then given the other charge and relaxed. Each method relaxed both states at those spins, and followed each along the line through the minima, with closed shells kept unpolarised. Lower electronic states were searched for at both minima's structures, and not at the other points. The points take a looser SCF tolerance than the default, which moved a test's energy by under 0.2 meV. Where the carrier leaves its orbital on the defect, the difference of the two curves is extended as a straight line. Levels have Kumagai and Oba's correction (Phys. Rev. B 89, 195205), and count from that method's own band edges. The ions beyond the cell are added, as a second vibration that a point charge displaces, to the relaxation energies, Huang–Rhys factors, light, barriers and cross-sections. Cross-sections follow Alkauskas, Yan and Van de Walle (Phys. Rev. B 90, 075202), on each method's anharmonic curves. All take HSE06's electron–phonon coupling with the bands within 26 meV of the edge, uncorrected for the cell's charge, and a point charge's Sommerfeld factor at HSE06's harmonic mean mass. That analysis is by our own code. There is no spin–orbit coupling, dispersion term, vibrational entropy or narrowing of the gap by vibrations.", "lab_check": {"result": "This kind missed most of the marks that were set before it was compared with measurements. Only its levels passed. The figures are HSE06's, mostly for Si, Ge and GaN, and no gate oxide or silicon nitride was checked.", "levels": "Passed in HSE06 and DD-r²SCAN, and missed in the other two. 55 of 57 were found, and missed by 0.13 eV on average (10% of the gap), and by up to 0.67. DD-r²SCAN's missed by 0.13, HISS's by 0.18 and r²SCAN's by 0.28. Differences within a host missed by 0.14 eV, which is 90% of their mean size, though those over 0.2 eV had the right sign in 93% of pairs. The only three in oxides (Ga₂O₃ and ZnO) were all about 0.4 eV too shallow (34 to 71% of their depth). HSE06's gaps of GaN and AlN are 8% too narrow, and the other hybrids' 5 to 16% too wide. Oxides' gaps may be further off.", "relaxation_energies": "Missed. 20 were too large by 0.17 eV on average (53% of the measured mean), as an offset and not a factor, and the other hybrids' were larger still. In GaN about 0.07 eV of that comes from how the measured ones are defined. Changes within a host were good to 28%, and those over 0.1 eV had the right sign in 96% of pairs. Ten phonon energies were 37% too low, largely as they leave out the ions beyond the cell.", "light": "Missed. All 16 energies were too low, by 0.45 eV on average (17%; DD-r²SCAN's missed by 12% and HISS's by 11%) and by up to 1.3 in ZnO, though changes over 0.2 eV within a host all had the right sign. Ten widths in GaN were within 11% on average, but their order was unreliable.", "cross_sections": "Missed badly. 30 of 44 got a value. The 16 that release under three times their relaxation energy were off by a median factor of 10, and by up to 10⁵. The other 14 were off by a median factor of about 6,000, and by up to 10¹⁰ or more, nearly all too low, as were all 7 at attractive centres.", "barriers": "Missed. The cross-sections' own had a value for only 11, which missed by 0.02 eV on average, or as much as their size. Of the 16 classical barriers on the curves, 8 were under 0.1 eV, and the rest were 0.12 to 2.3 eV. So a high barrier or a small cross-section here doesn't show that the real capture is slow."}, "known_error": "A random sample, of 69 levels of 25 defects, was repeated in HSE06 in a cell about twice as large, at one k-point. In gaps over 2 eV the levels moved by 0.3% of the gap on average, the relaxation energies by 1.5% of their mean and the barriers by 5% of theirs. In narrower gaps those were 1.3%, 7% and 27%, the last mostly in a few cases. Cross-sections typically moved under twofold, but at worst by over 10⁵ (in Ge). By the later, fuller set of those repeats, about one in nine distances between the minima, and one in seven Huang–Rhys factors, moved by 10% or more. Searching 26 crossings in all coordinates changed their barriers by about 20% of their mean, and lowered 5 by over 0.1 eV. In a small cell, VASP's HSE06 repeated 172 sums of the two relaxation energies to 0.3% of their mean in the wider gaps, and to 0.5% in the narrower. In one more it ended in another electronic state, and was 55% higher. A barrier that rests on an extended curve is rough. Searching 61 defects again, with three times the random moves, found a lower state at 7 of their 183 stable charges (4%).", "definitions": "Q is the mass-weighted distance along the straight line from the higher charge's minimum (x = 0) to the lower's (x = 1). A charge's relaxation energy is its energy at the other's structure above its own minimum. Its phonon energy is from the cell's curvature along Q about that minimum, and its Huang–Rhys factor counts the phonons in its relaxation. A barrier on the curves is the least classical energy at which the two states meet, with the carrier at its band's edge. Tunnelling or a crossing off the line can make a real activation energy far lower, and a repulsive centre's field adds to it. Marcus's is (released − λ)²/4λ, for the mean relaxation energy λ, where the two are within twofold. A capture is inverted if it releases more than the final charge's relaxation energy. Light's energies are vertical ones, between the level and that band's edge. They're given where they lie in the gap and both charges keep the carrier on the defect, and don't show that it glows. A width is at half height, for a Gaussian. It takes one vibration along the line for all those in the cell, and so is narrower than they would give wherever soft and stiff ones both take part. A cross-section is for direct capture by many phonons alone, into one final structure, and is the coefficient over √(3kT/m), with the density-of-states mass. It leaves out capture through excited or hydrogen-like states, other vibrations, Auger capture and light, so a real one can be far larger. The carrier is taken to be in its band, though many oxides trap holes by themselves. A host's atom between the sites, with an empty site beside it, has sometimes just swung aside by about 1 Å, with its bonds whole. A small v is a vacancy.", "notes_with_values_in_HSE06_unless_they_name_another_method": ["In this host HSE06 traps a hole with no defect, about 0.24 eV from its band's edge. So a defect binds one only by as much as its level is deeper than that.", "Some of these results are doubtful; see the notes after them."], "band_gap_eV": {"HSE06": 4.21, "DD-r²SCAN": 5.54, "HISS": 5.39, "r²SCAN": 3.02}, "level_above_valence_band_eV": {"HSE06": 1.29, "DD-r²SCAN": 2.13, "HISS": 2.02, "r²SCAN": 0.51}, "distance_between_the_minima_u½Å": {"HSE06": 3.23, "DD-r²SCAN": 3.34, "HISS": 3.43, "r²SCAN": 3.02}, "longest_move_of_an_atom_Å": {"HSE06": 0.27, "DD-r²SCAN": 0.28, "HISS": 0.29, "r²SCAN": 0.25}, "part_of_each_relaxation_energy_from_ions_beyond_the_cell_eV": 0.3, "states": [{"charge": 1, "net_spin_μB": 1, "structure_in_HSE06": "One N lies 0.31 Å from a 4-fold site of O, with 1 Si at 1.75 Å and 3 Ga at 2.02 to 2.54 Å. One Si lies on a 4-fold site of Ga, with 3 O at 1.63 to 1.65 Å and 1 N at 1.75 Å. Those two atoms are 1.75 Å apart.", "relaxation_is_a_rough_one_from_an_extended_curve_in": "r²SCAN", "relaxation_energy_eV": {"HSE06": 1.28, "DD-r²SCAN": 1.47, "HISS": 1.55, "r²SCAN": 0.99}, "phonon_energy_meV": {"HSE06": 29, "DD-r²SCAN": 30, "HISS": 30, "r²SCAN": 27}, "Huang_Rhys_factor": {"HSE06": 38.0, "DD-r²SCAN": 43.0, "HISS": 45.0, "r²SCAN": 29.0}}, {"charge": 0, "net_spin_μB": 0, "structure_in_HSE06": "One N lies on a 4-fold site of O, with 1 Si at 1.71 Å and 3 Ga at 1.98 to 2.05 Å. One Si lies on a 4-fold site of Ga, with 3 O at 1.67 Å and 1 N at 1.71 Å. Those two atoms are 1.71 Å apart.", "relaxation_energy_eV": {"HSE06": 1.54, "DD-r²SCAN": 1.63, "HISS": 1.68, "r²SCAN": 1.39}, "phonon_energy_meV": {"HSE06": 37, "DD-r²SCAN": 38, "HISS": 38, "r²SCAN": 37}, "Huang_Rhys_factor": {"HSE06": 37.0, "DD-r²SCAN": 39.0, "HISS": 41.0, "r²SCAN": 33.0}}], "electron_capture": {"reaction": "N_O–Si_Ga(+1) + e⁻ → N_O–Si_Ga(0)", "centre": "attractive", "energy_released_eV": {"HSE06": 2.92, "DD-r²SCAN": 3.41, "HISS": 3.37, "r²SCAN": 2.51}, "Marcus's_barrier_eV": {"HSE06": 0.41, "DD-r²SCAN": 0.56, "HISS": 0.48, "r²SCAN": 0.37}, "emitted_light_eV": {"HSE06": 1.39, "DD-r²SCAN": 1.78, "HISS": 1.69, "r²SCAN": 1.13}, "its_width_at_0_K_eV": {"HSE06": 0.56, "DD-r²SCAN": 0.57, "HISS": 0.57, "r²SCAN": 0.55}, "absorbed_light_that_frees_the_carrier_eV": {"HSE06": 4.2, "DD-r²SCAN": 4.88, "HISS": 4.93}, "doubts_on_the_cross_section": "The coupling is that of one of several orbitals of nearly the same energy, so the carrier's own may differ. With the coupling at N_O–Si_Ga(+1) instead, HSE06 gives 1.1e-20 cm². An attractive centre often captures much faster through its hydrogen-like states.", "direct_multiphonon_cross_section_at_300_K_cm²": {"HSE06": 9.9e-19, "DD-r²SCAN": 4.2e-21, "HISS": 1.8e-20, "r²SCAN": 1.8e-17}, "its_range_among_the_hybrids_in_decades": 2.4, "in_HSE06": {"coupling_eV_per_u½Å": 0.01, "coupling_taken_at": "N_O–Si_Ga(0)", "Sommerfeld_factor_at_300_K": 7.7, "coefficient_at_300_K_cm³_per_s": 2.2e-11, "cross_section_cm²": {"150 K": 1.9e-19, "450 K": 4.5e-18}, "its_activation_energy_near_300_K_eV": 0.09}}, "hole_capture": {"reaction": "N_O–Si_Ga(0) + h⁺ → N_O–Si_Ga(+1)", "centre": "neutral", "energy_released_eV": {"HSE06": 1.29, "DD-r²SCAN": 2.13, "HISS": 2.02, "r²SCAN": 0.51}, "barrier_rests_on_an_extended_curve_in": "DD-r²SCAN, HISS and r²SCAN", "barrier_on_the_curves_eV": {"HSE06": 0.0, "HISS": 0.05, "r²SCAN": 0.08}, "Marcus's_barrier_eV": {"HSE06": 0.0, "DD-r²SCAN": 0.05, "HISS": 0.02, "r²SCAN": 0.1}, "emitted_light_eV": {"DD-r²SCAN": 0.66, "HISS": 0.46}, "its_width_at_0_K_eV": {"DD-r²SCAN": 0.52}, "absorbed_light_that_frees_the_carrier_eV": {"HSE06": 2.82, "DD-r²SCAN": 3.76, "HISS": 3.7, "r²SCAN": 1.89}, "doubts_on_the_cross_section": "A value over 1.1e-14 cm² passes what s-wave scattering allows at 300 K, so it only shows that the capture is very fast.", "direct_multiphonon_cross_section_at_300_K_cm²": {"HSE06": 1.3e-14, "DD-r²SCAN": 7.5e-16, "HISS": 3.5e-15, "r²SCAN": 7.3e-16}, "its_range_among_the_hybrids_in_decades": 1.2, "in_HSE06": {"coupling_eV_per_u½Å": 0.016, "coupling_taken_at": "N_O–Si_Ga(+1)", "Sommerfeld_factor_at_300_K": 1.0, "coefficient_at_300_K_cm³_per_s": 8.1e-08, "cross_section_cm²": {"150 K": 2.1e-14, "450 K": 9.7e-15}, "its_activation_energy_near_300_K_eV": -0.02}}, "agreement_between_methods": {"the_level_lies": {"in the gap's lower half": "HSE06, DD-r²SCAN, HISS and r²SCAN"}, "the_lower_barrier_on_the_curves_is": {"the hole's": "HSE06, DD-r²SCAN, HISS and r²SCAN"}, "the_electron's_capture_is": {"inverted": "HSE06, DD-r²SCAN, HISS and r²SCAN"}, "the_hole's_capture_is": {"inverted": "HSE06, DD-r²SCAN and HISS", "not inverted": "r²SCAN"}, "range_of_λ_among_the_hybrids_as_percent_of_its_mean": 14}, "atoms_in_HSE06": {"orbital_that_takes_the_carrier": "By Löwdin's projections at x = 0.5 and one k-point, which can make like atoms differ, it has 64% on N1 (mostly p) and 5% on O4 (mostly p), and 2% on the half of the atoms that is furthest from the defect.", "bonds_and_near_distances_that_change_most_Å_from_+1_to_0": ["Ga3–N1 2.540 → 2.052", "O7–Ga3 1.872 → 1.997", "O6–Ga6 2.130 → 2.065", "Ga2–N1 2.112 → 2.050", "Ga5–O5 2.104 → 2.043", "O2–Ga4 2.104 → 2.046"], "columns": "atom | place at x = 0, in Å from the defect's middle | move to x = 1, in Å | moments at x = 0 and 1, in μB | Bader charges likewise", "nearest_atoms": ["N1 | -0.66 0.06 0.57 | 0.00 -0.17 0.15 | 0.71 0.00 | -1.46 -1.96", "Si1 | 0.66 -0.06 -0.57 | -0.08 -0.04 0.12 | 0.05 0.00 | 3.26 3.25", "O1 | 0.23 -0.09 -2.15 | -0.03 -0.02 0.07 | 0.00 0.00 | -1.54 -1.53", "O2 | 1.48 -1.45 -0.23 | 0.04 -0.03 -0.01 | 0.02 0.00 | -1.51 -1.51", "O3 | 1.55 1.29 -0.29 | -0.04 -0.03 0.05 | 0.01 0.00 | -1.52 -1.51", "Ga1 | -2.62 -0.12 0.09 | 0.08 0.02 0.00 | 0.02 0.00 | 2.02 2.00", "Ga2 | -0.86 1.41 2.19 | 0.01 -0.04 -0.04 | 0.01 0.00 | 2.03 2.01", "Ga3 | -0.94 -1.73 2.35 | 0.08 0.15 -0.20 | 0.03 0.00 | 2.02 2.01", "O4 | -2.29 1.43 -1.05 | -0.02 0.02 -0.01 | 0.05 0.00 | -1.32 -1.34", "O5 | -2.75 -1.62 1.56 | -0.04 -0.04 -0.04 | 0.01 0.00 | -1.34 -1.35", "O6 | -0.73 -3.11 0.84 | 0.01 -0.06 -0.04 | 0.01 0.00 | -1.34 -1.35", "Ga4 | 3.54 -1.60 0.15 | -0.02 -0.01 -0.01 | 0.00 0.00 | 2.05 2.05", "Ga5 | -2.62 -3.16 0.13 | -0.01 0.01 0.01 | 0.00 0.00 | 2.05 2.05", "O7 | -1.25 -3.22 3.44 | 0.04 0.10 -0.08 | 0.00 0.00 | -1.34 -1.34", "Ga6 | -0.90 -4.71 2.24 | 0.01 0.06 -0.01 | 0.00 0.00 | 2.05 2.05"]}, "curves_in_HSE06": {"columns": "x | Q in u½Å | the cell's energy in eV above its own minimum, of N_O–Si_Ga(+1) | of N_O–Si_Ga(0). Brackets mark a point that the curve leaves out, as one charge's electrons are changing their state there or before it, and a dash one that wasn't obtained.", "points": ["-1.54 | -4.97 | 2.605 | 6.448", "-1.14 | -3.67 | 1.405 | 4.762", "-0.75 | -2.43 | 0.606 | 3.341", "-0.37 | -1.20 | 0.145 | 2.163", "0.00 | 0.00 | 0.000 | 1.240", "0.25 | 0.81 | 0.064 | 0.741", "0.50 | 1.62 | 0.253 | 0.354", "0.75 | 2.43 | 0.563 | 0.097", "1.00 | 3.23 | 0.984 | 0.000", "1.31 | 4.23 | (1.514) | 0.189", "1.54 | 4.97 | – | 0.647", "1.75 | 5.66 | – | 1.457", "1.95 | 6.30 | – | 2.670"]}, "host_crystal": {"primitive_cell_Å": ["0.0000 3.0398 0.0000", "-1.3888 0.0000 5.6410", "6.1283 -1.5199 0.0022"], "supercell_matrix": [[-2, -2, -1], [-4, 1, 0], [1, -1, -2]], "nearest_image_Å": 12.6, "means_over_directions_in_r²SCAN": {"optical_permittivity": 3.78, "static_permittivity": 11.0, "mean_longitudinal_optical_phonon_meV": 80}, "masses_of_one_band_and_valley_in_HSE06": {"electron": {"density_of_states": 0.27, "harmonic_mean": 0.27}, "hole": {"density_of_states": 3.7, "harmonic_mean": 3.6}}}, "notes_on_the_results": {"notes_with_values_in_HSE06_unless_they_name_another_method": ["This N_O–Si_Ga(+1) lies 0.63 eV above the lowest that was found at that charge, which lies on site 1 of Ga's 2 kinds (4 O at a mean 1.84 Å in the crystal) and site 3 of O's 3 kinds (3 Ga at a mean 1.87 Å in the crystal). The level between the two charges' lowest states, which needs a change of site, is at 1.92 eV from the valence band's edge.", "In the search for starts this pair at +1 lay above its separated parts at every Fermi level, so there it isn't bound, and would last only while they can't move."]}, "run_times": ["HSE06 relaxation and search for lower electronic states in our DFT code, 4 runs (170 atoms): 22 to 39 s each on one H100.", "HSE06 in our DFT code: both charges' relaxations, the points of both curves, and the searches for lower electronic states (170 atoms): 230 s on one H100.", "HSE06 relaxation of the perfect supercell, and band edges in the primitive cell, in our DFT code (170 atoms): 19 s on one H200.", "HSE06 electron–phonon couplings with the band edges in our DFT code (170 atoms): 153 s on one H100.", "DD-r²SCAN in our DFT code: both charges' relaxations, the points of both curves, and the searches for lower electronic states (170 atoms): 268 s on one H100.", "DD-r²SCAN relaxation of the perfect supercell, and band edges in the primitive cell, in our DFT code (170 atoms): 17 s on one H200.", "HISS in our DFT code: both charges' relaxations, the points of both curves, and the searches for lower electronic states (170 atoms): 289 s on one H100.", "HISS relaxation of the perfect supercell, and band edges in the primitive cell, in our DFT code (170 atoms): 51 s on one H200.", "r²SCAN in our DFT code: both charges' relaxations, the points of both curves, and the searches for lower electronic states (170 atoms): 1,036 s on 32 vCPUs (AMD EPYC 9755).", "r²SCAN relaxation of the perfect supercell, and band edges in the primitive cell, in our DFT code (170 atoms): 20 s on 32 vCPUs (AMD EPYC)."]}